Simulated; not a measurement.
{"material": "Pm-3m HoMg(110) on P4₂/mnm IrO₂(110)", "family": "joints between two conductors", "design": {"substrate": "IrO2", "film": "HoMg", "fit": 1}, "method": "One abrupt interface between two stoichiometric slabs in vacuum, at 0 K, with the film strained to the substrate. Indices are on the axes of each space group's standard setting. Each crystal was relaxed beforehand in r²SCAN+rVV10 in VASP. The learned potential PET-MAD ranked its faces and endings, and with D3 chose the arrangement, and but for magnetic metals and some other magnets set the film's thinning and inner displacements and each slab's far face, which DFT holds as they are. r²SCAN+rVV10 in our DFT code (PAW, 480 eV, dipole correction) relaxed up to 6 Å on each side of the interface, and the same atoms of each slab alone, for up to three pairs of endings. The values are those of the pair with the highest work of separation less the cost of its two cuts, which is the potential's less what the bare slabs gain in DFT.", "check_against_measurements": {"summary": "The works were compared with published values for 30 pairs. The 6 pairs of solid elements, whose values rest on estimated surface energies, were 0.27 J/m² off (root mean square), but the 24 of a metal on a carbide, nitride or boride, mostly measured as liquid drops and then raised by 28% (the median by which the solid metals' calculated surface energies exceed their liquids' measured surface tensions), were 1.3 J/m² too high on average, and their differences hardly beat predicting none (1.15 against 1.26 J/m²). The work functions of 41 faces, nearly all of elements, were 0.31 eV off, and 0.11 eV too low on average. Works between other compounds, and the distance, are unchecked. About a fifth of the library was added after this comparison: most of its magnets, ordered alloys and semimetals, every crystal of over 24 atoms, and those with Pr, Nd or a noble gas.", "properties": {"work of separation": {"bar": "missed, with an error in a change of 1.18 J/m², against a bar of 0.45 and 1.44 for predicting no change", "least_change_taken_as_resolved": "1.45 J/m²"}, "contact potential": {"bar": "missed, with an error in a change of 0.41 eV, against a bar of 0.30 and 0.82 for predicting no change", "least_change_taken_as_resolved": "0.45 eV"}}}, "known_limit": "Where our DFT code holds a lanthanide's 4f shell in the core, it uses pslibrary's PAW files with an added f projector. That projector was set by agreement with VASP, so a repeat in VASP isn't wholly independent.", "warnings": ["The 4f electrons of Ho are held in the core, as for a trivalent atom, by pslibrary's PAW files with an added f projector that was set by agreement with VASP.", "Nothing tests how far the two crystals would react in time, or whether this interface could be grown. Other faces, endings or oxygen contents can give very different values."], "caution": "Some of these results are doubtful; see the notes after them.", "substrate": {"formula": "IrO2", "space_group": "P4_2/mnm", "lattice_lengths_A": [4.47, 4.47, 3.159], "face": "(110)", "cells_in_the_ending": 1, "outer_planes_before_relaxing": "O, Ir₂O₂ at 1.2 Å, O at 2.4 Å", "on_the_relaxed_bare_face": "each element's outermost atom lies at a depth of 0.0 Å for O and 1.2 Å for Ir", "bare_work_function_eV": 6.04}, "film": {"formula": "HoMg", "space_group": "Pm-3m", "lattice_lengths_A": [3.764, 3.764, 3.764], "face": "(110)", "cells_in_the_ending": 1, "outer_planes_before_relaxing": "HoMg, HoMg at 2.7 Å", "on_the_relaxed_bare_face": "each element's outermost atom lies at a depth of 0.0 Å for Mg and 0.3 Å for Ho", "note": "The lattice lengths are the unstrained crystal's, and the bare levels the strained film's.", "bare_work_function_eV": 3.78}, "fit": "3 cells of HoMg(110) on 3 of IrO₂(110), with [1-11] along [1-10], in 59.9 Å² and 102 atoms; the film is strained by +2.8% and −3.0% in the plane and −0.2% along its normal", "values": {"work_of_separation_J_per_m2": 5.78, "shortest_distance_across_A": 1.98, "contact_potential_eV": -2.26}, "standard_errors": {}, "definitions": {"work_of_separation_J_per_m2": "The energy to part the interface into two relaxed slabs, with the film still strained.", "shortest_distance_across_A": "The shortest distance between an atom of the substrate and one of the film.", "contact_potential_eV": "The film's work function less the substrate's, on the bare faces that join."}, "search": ["the learned potential PET-MAD, with D3's dispersion, relaxed 32 placings, and has a work of separation of 5.65 J/m² for this one", "IrO₂ ends, before relaxing and in one cell of its face, in O, Ir₂O₂ at 1.2 Å, O at 2.4 Å", "HoMg ends, before relaxing and in one cell of its face, in HoMg, HoMg at 2.7 Å", "the potential has no spin, and was given Y in place of Ho"], "other_endings": [], "bonding": "shortest distance across 1.98 Å (Mg–O, the film's atom first); contacts within 1.17 times their covalent radii and 0.7 Å of both atoms' shortest: Mg–O 11.7 per nm² at 1.98–2.20 Å, Ho–O 16.7 per nm² at 2.07–2.47 Å, Mg–Ir 5.0 per nm² at 2.59–2.75 Å, Ho–Ir 13.4 per nm² at 2.68–2.94 Å", "structure": {"cell_A": [[0.0, 6.322, 0.0], [-9.477, 0.0, 0.0], [0.0, 0.0, 38.4]], "symbols": "O Ir Ir O O O O Ir Ir O O O O Ir Ir O O O O Ir Ir O O O O Ir Ir O O O O Ir Ir O O O O Ir Ir O O O O Ir Ir O O O O Ir Ir O O O O Ir Ir O O O O Ir Ir O O O O Ir Ir O O O Ho Mg Ho Mg Ho Mg Ho Mg Ho Mg Ho Mg Ho Mg Ho Mg Ho Mg Ho Mg Ho Mg Ho Mg Ho Mg Ho Mg Ho Mg", "substrate_atoms": 72, "positions_from_the_learned_potential_A": [[-6.32, 0.02, 7.19], [-6.32, 3.18, 8.43], [-4.74, 0.02, 8.34], [-4.74, 1.98, 8.3], [-4.74, 4.38, 8.3], [-6.32, 0.01, 9.59], [-6.32, 3.14, 10.34], [-6.32, 6.32, 11.54], [-4.74, 3.16, 11.54], [-4.74, 5.11, 11.53], [-4.74, 1.21, 11.54], [-6.32, 3.16, 12.76], [-6.32, 0.0, 13.5], [-6.32, 3.17, 14.69], [-4.74, 6.32, 14.73], [-4.74, 1.95, 14.74], [-4.74, 4.37, 14.68], [-6.33, 6.25, 15.92], [-6.32, 3.35, 16.62], [-6.3, 0.14, 18.04], [-4.87, 3.23, 17.88], [-4.77, 5.19, 18.22], [-4.73, 1.28, 17.63], [-7.49, 3.58, 21.09], [-3.16, 0.02, 7.19], [-3.16, 3.18, 8.43], [-1.58, 0.02, 8.34], [-1.58, 1.98, 8.3], [-1.58, 4.38, 8.3], [-3.16, 0.01, 9.59], [-3.16, 3.14, 10.34], [-3.16, 6.32, 11.54], [-1.58, 3.16, 11.54], [-1.58, 5.11, 11.53], [-1.58, 1.21, 11.54], [-3.16, 3.16, 12.76], [-3.16, 0.0, 13.5], [-3.16, 3.17, 14.73], [-1.57, 6.32, 14.74], [-1.58, 1.95, 14.76], [-1.58, 4.37, 14.69], [-3.15, 6.25, 15.92], [-3.15, 3.32, 16.7], [-3.16, 0.07, 18.04], [-1.57, 3.22, 17.89], [-1.59, 5.13, 18.41], [-1.56, 1.22, 17.73], [-3.2, 3.09, 19.33], [-0.0, 0.02, 7.19], [-0.0, 3.18, 8.43], [-7.9, 0.02, 8.34], [-7.9, 1.98, 8.3], [-7.9, 4.38, 8.3], [-0.0, 0.01, 9.59], [-0.0, 3.14, 10.34], [-9.48, 6.32, 11.54], [-7.9, 3.16, 11.54], [-7.9, 5.11, 11.53], [-7.9, 1.21, 11.54], [0.0, 3.16, 12.76], [0.0, 0.0, 13.5], [-0.0, 3.17, 14.73], [-7.9, 6.32, 14.73], [-7.9, 1.95, 14.75], [-7.9, 4.37, 14.67], [-9.47, 6.26, 15.93], [-0.0, 3.34, 16.69], [-9.46, 0.05, 18.15], [-7.76, 3.26, 17.89], [-7.81, 5.17, 18.57], [-7.9, 1.28, 17.77], [-9.44, 3.06, 19.26], [-8.85, 1.11, 31.06], [-8.85, 4.27, 31.21], [-7.27, 3.22, 28.54], [-0.94, 2.17, 28.45], [-8.84, 1.11, 25.82], [-8.84, 4.27, 25.82], [-7.25, 3.26, 23.15], [-1.02, 2.32, 23.2], [-7.8, 1.59, 20.04], [-9.0, 4.69, 20.3], [-2.53, 3.22, 31.06], [-2.53, 0.06, 31.21], [-0.95, 5.32, 28.54], [-4.1, 4.27, 28.45], [-2.53, 3.22, 25.82], [-2.53, 0.06, 25.82], [-0.99, 5.52, 23.2], [-3.96, 4.0, 23.04], [-1.62, 1.54, 19.99], [-2.6, 4.82, 20.21], [-5.69, 5.32, 31.06], [-5.69, 2.16, 31.21], [-4.11, 1.11, 28.54], [-7.26, 0.06, 28.45], [-5.68, 5.32, 25.82], [-5.68, 2.16, 25.82], [-4.16, 0.81, 23.04], [-7.31, 0.11, 23.15], [-5.87, 4.74, 20.13], [-4.64, 1.52, 19.77]], "relaxed_positions_A": [[-6.32, 0.02, 7.19], [-6.32, 3.18, 8.43], [-4.74, 0.02, 8.34], [-4.74, 1.98, 8.3], [-4.74, 4.38, 8.3], [-6.32, 0.01, 9.59], [-6.32, 3.14, 10.34], [-6.32, 6.32, 11.54], [-4.74, 3.16, 11.54], [-4.74, 5.11, 11.53], [-4.74, 1.21, 11.54], [-6.32, 3.16, 12.76], [-6.32, 0.0, 13.5], [-6.31, 3.16, 14.68], [-4.74, 6.31, 14.72], [-4.73, 1.94, 14.73], [-4.73, 4.37, 14.66], [-6.33, 6.22, 15.91], [-6.31, 3.33, 16.6], [-6.3, 0.13, 18.05], [-4.86, 3.25, 17.87], [-4.74, 5.19, 18.28], [-4.75, 1.28, 17.62], [-7.57, 3.59, 21.06], [-3.16, 0.02, 7.19], [-3.16, 3.18, 8.43], [-1.58, 0.02, 8.34], [-1.58, 1.98, 8.3], [-1.58, 4.38, 8.3], [-3.16, 0.01, 9.59], [-3.16, 3.14, 10.34], [-3.16, 6.32, 11.54], [-1.58, 3.16, 11.54], [-1.58, 5.11, 11.53], [-1.58, 1.21, 11.54], [-3.16, 3.16, 12.76], [-3.16, 0.0, 13.5], [-3.16, 3.16, 14.72], [-1.57, 6.31, 14.72], [-1.58, 1.94, 14.74], [-1.58, 4.37, 14.67], [-3.15, 6.23, 15.91], [-3.15, 3.32, 16.67], [-3.16, 0.08, 18.01], [-1.58, 3.24, 17.85], [-1.59, 5.15, 18.41], [-1.56, 1.24, 17.66], [-3.2, 3.08, 19.25], [-0.0, 0.02, 7.19], [-0.0, 3.18, 8.43], [-7.9, 0.02, 8.34], [-7.9, 1.98, 8.3], [-7.9, 4.38, 8.3], [-0.0, 0.01, 9.59], [-0.0, 3.14, 10.34], [-9.48, 6.32, 11.54], [-7.9, 3.16, 11.54], [-7.9, 5.11, 11.53], [-7.9, 1.21, 11.54], [0.0, 3.16, 12.76], [0.0, 0.0, 13.5], [-0.0, 3.16, 14.72], [-7.9, 6.31, 14.72], [-7.9, 1.94, 14.74], [-7.9, 4.37, 14.66], [-9.47, 6.21, 15.93], [-0.01, 3.34, 16.66], [-9.46, 0.07, 18.09], [-7.77, 3.27, 17.84], [-7.85, 5.17, 18.54], [-7.89, 1.28, 17.74], [-9.44, 3.05, 19.19], [-8.9, 1.11, 30.97], [-8.89, 4.27, 31.12], [-7.31, 3.22, 28.46], [-0.99, 2.17, 28.37], [-8.89, 1.11, 25.74], [-8.89, 4.27, 25.74], [-7.27, 3.25, 23.08], [-1.08, 2.38, 23.09], [-7.8, 1.61, 19.97], [-9.1, 4.69, 20.25], [-2.58, 3.22, 30.97], [-2.58, 0.06, 31.12], [-1.0, 5.33, 28.46], [-4.15, 4.28, 28.37], [-2.57, 3.22, 25.74], [-2.57, 0.06, 25.74], [-1.02, 5.57, 23.15], [-4.03, 4.03, 22.98], [-1.6, 1.5, 19.91], [-2.68, 4.8, 20.2], [-5.74, 5.33, 30.97], [-5.74, 2.17, 31.12], [-4.15, 1.11, 28.46], [-7.31, 0.06, 28.37], [-5.73, 5.33, 25.74], [-5.73, 2.17, 25.74], [-4.14, 0.85, 23.03], [-7.3, 0.1, 23.08], [-5.97, 4.74, 20.09], [-4.64, 1.5, 19.76]], "largest_force_eV_per_A": 0.049}, "notes_on_the_results": {"warnings": ["The joined cell has rearranged, moving an atom of O in IrO₂ by 2.4 Å and an atom of Ho in HoMg by 2.0 Å, and another search could end elsewhere.", "The crystals have begun to react or mix, and the values include that. These atoms have lost at least half of their shortest bonds to their own crystal, and are bonded to the other: 1 O of IrO₂ (from Ir to Mg)."]}, "run_times": ["structure search with the learned potential PET-MAD and D3 (102 atoms): 320 s on 16 vCPUs (AMD EPYC).", "r²SCAN+rVV10 relaxation of a slab in our DFT code, 3 runs (30 to 102 atoms): 73 to 351 s each on 16 vCPUs (AMD EPYC, Intel Xeon).", "r²SCAN+rVV10 single point of a slab in our DFT code, 3 runs (30 to 102 atoms): 93 to 193 s each on 16 vCPUs (AMD EPYC, Intel Xeon)."]}